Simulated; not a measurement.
{"formula": "WCrAl", "space_group": "P3m1", "property": "Bader charges", "method": {"name": "r²SCAN, with Bader's analysis of the density", "program": "our DFT code", "known_error": "In our tests on over 100 crystals, our DFT code's and VASP's mean charges of an element differed by 0.01 e in the median, and by about 0.3 e at most, in perchlorates, where our DFT code's match a calculation with all the electrons."}, "notes": ["A Bader charge is not an oxidation state: in a salt it's usually smaller, and in an alloy it also counts how the atoms share the space.", "Our own script averages the atoms' charges, and gives any maximum of the density on a bond between two like atoms of a non-metal or metalloid to those atoms.", "Electrons between the atoms, as in an electride, count as an atom's unless the density has a maximum there.", "The values leave out spin–orbit coupling.", "The remaining notes are on the crystal's structure and ground state.", "r²SCAN puts the magnetic metals Cr, Fe and Co too low in energy beside many of their compounds, so one that has been made can seem unstable, most of all where that element is among its competing phases.", "r²SCAN can give a metal moments that are too large, or that the real one lacks, and can choose the wrong order."], "values": {"mean_charges_e": {"W": -1.36, "Cr": 0.13, "Al": 1.23}, "mean_basin_volumes_Å3": {"W": 21.8, "Cr": 12.6, "Al": 8.5}}, "structure": {"cell": {"a": 4.304, "c": 2.677}, "sites": [["W", "1a", 0, 0, 0], ["Cr", "1b", "1/3", "2/3", 0.2559], ["Al", "1c", "2/3", "1/3", 0.5881]], "relaxed_in": "r²SCAN", "starting_structure": "a calculated one from the Alexandria database"}, "ground_state": {"method": "r²SCAN", "program": "our DFT code", "energy_above_hull_meV_per_atom": 136, "magnetic_order": "antiferromagnetic"}, "run_times": {"this_property": ["Our DFT code, r²SCAN single point with Bader charges (6 atoms, 1,152 k-points, spin-polarised): 95 s on 4 vCPUs (Intel Xeon)."]}}